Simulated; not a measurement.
{"step": "Al(C2H5)* → Al* + C2H5*", "face": "RuAl(110)", "about": "Part of a network of reactions for the thermal atomic layer deposition of RuAl on itself. The slab was cut from the crystal at rev-vdW-DF2's lattice (a = 2.993 Å), and is 6.3 Å thick, with its lowest 50% of atoms held and Al and Ru outermost. In rev-vdW-DF2 its surface energy is 42% above that of the lowest face that was tried, (100), at chemical potentials midway between those of the film's equilibria with its two neighbouring solids. In rev-vdW-DF2's tests of this slab with Cl, CO and an adatom, a finer k-mesh than the energies' moved an energy of adsorption by up to 0.007 eV (0.4%), a wider cell (where the site was the same) by 0.01 eV (0.6%), and more held layers by 0.05 eV (2.7%), where the percentages are of those energies' mean size. The clean slab has no moment in rev-vdW-DF2, but r²SCAN+rVV10 has a magnetic state that is 1 meV an atom lower, which isn't used.", "method": "Plane-wave PAW DFT in our DFT code. rev-vdW-DF2 made the structures and vibrations, from starts that learned potentials proposed, and r²SCAN+rVV10, optB88-vdW and RPBE are single points on those structures. optB88-vdW is close kin to rev-vdW-DF2, so their agreement shows little, and RPBE has no dispersion, so it binds large fragments too weakly. A star marks what is adsorbed. Each fragment is alone in its cell on a clean face, where a film that grows is crowded and rough. Energies are electronic, with no zero-point energy unless they say so. The slab is Al32Ru32, with its lowest 32 atoms held, in a cell of 1.01 nm² by 25 Å, with a dipole correction. Its k-mesh is 2×2 shifted for structures and 3×3 for energies, which are extrapolated from a Gaussian smearing of 0.2 eV. Each energy had a search for lower electronic states. rev-vdW-DF2's also tested for a magnet, and the other methods have spin only where it found one. Wavenumbers are with the slab held still, so by the reduced mass the stretch of a bond to one of its atoms is too low, by up to about half where that atom is much the lighter. Reactants and products are each at their lowest found, and apart, from runs that aren't among those timed here. Atoms count as bonded within 1.22 times the sum of their covalent radii plus 0.1 Å, and hollows of different stacking aren't told apart.", "search": "The learned potential PET-MAD began 18 scans and 40 guesses with the bonds half made, and refined the lowest, which it also tried at 24 other places. Another learned potential climbed from 32 copies of the lowest tops. DFT tried 2 of the lowest paths, and a lower one may exist. Moves between sites and conformers are taken to be faster than the step. One calculator jumped between all these structures, which is the likely cause of any warning on its trajectory's energy.", "known_errors": ["Against 15 barriers of small molecules on Ru, Rh, Ir and NiAl, derived from measurements (three are those of functionals that match molecular beams, one of them RPBE), the mean absolute error was 0.41 eV (46% of the mean size) in rev-vdW-DF2, 0.50 (55%) in r²SCAN+rVV10, 0.35 (39%) in optB88-vdW and 0.16 (18%) in RPBE. On average rev-vdW-DF2 put the 7 from the gas 0.56 eV (77%) too low, the 5 splittings on the surface 0.29 eV (31%) too low and the 3 recombinations 0.28 eV (22%) too high. In rev-vdW-DF2, 29 differences between them of over 0.2 eV (0.87 on average) were 58% off, and 86% had the right sign. So rev-vdW-DF2 missed our pass mark (0.2 eV and 25%, with differences under 50% off and 85% right in sign). RPBE met it. Trends between faces are barely tested. No measured case had a halogen, a precursor or a large ligand, or was on Mo or a silicide.", "In all 26 whole reactions that were checked against tabulated enthalpies (of metal halides, carbonyls and RuO₄), all four methods put the way from the gaseous precursor to the film too far uphill, by a mean 1.6 to 1.9 eV a molecule (47% to 57% of the mean size). Their spread doesn't show this error, and how it's shared among the steps is unknown.", "A random 162 steps were searched again on PET-MAD alone, about three times as hard and from another seed. In rev-vdW-DF2 its top was over 0.1 eV lower (about 14% of a typical barrier) in 24, and that much higher in 11. Only 10 of the lower ones were converged saddles that lead to the products, and those were at most 0.5 eV lower.", "As a test of the program alone, VASP made r²SCAN+rVV10 single points on the same structures for 1099 steps of smaller fragments without spin. Its barriers differed from our DFT code's by a mean 0.004 eV (0.6% of their mean size), and by at most 0.03."], "outcome": "The top is a saddle that was converged on DFT's forces, with a negative curvature along its mode. DFT relaxations from its two sides gave the structures before and after it. Those could stop at 0.05 eV/Å, so either may be a shelf and no true minimum.", "top_above_the_reactants_eV": {"rev-vdW-DF2": 0.83, "r²SCAN+rVV10": 0.91, "optB88-vdW": 0.9, "RPBE": 1.23, "range": "0.40 eV, 41% of their mean size (0.08 eV without RPBE)"}, "reaction_energy_eV": {"rev-vdW-DF2": 0.12, "r²SCAN+rVV10": 0.06, "optB88-vdW": 0.29, "RPBE": 0.71, "range": "0.65 eV, 220% of their mean size (0.23 eV without RPBE)", "signs": "agree"}, "rates": {"about": "By transition-state theory, at kT/h over the highest in free energy of the top and the two sides, with no tunnelling, diffusion or count of equivalent paths. Where two fragments meet, a constant is per site, and is to be multiplied by both coverages. The adsorbate's atoms vibrate harmonically on a rigid slab, with imaginary modes and those under 50 cm⁻¹ raised to that, which understates the entropy of what is loosely bound.", "°C": [200, 300, 400], "forward": {"rev-vdW-DF2_zero_point_change_to_the_top_eV": -0.06, "rev-vdW-DF2_prefactor_over_the_top_at_300_°C_per_s": "7.6e+11", "log10_rate_constant_per_s": {"rev-vdW-DF2": [3.6, 5.1, 6.1], "r²SCAN+rVV10": [2.7, 4.3, 5.5], "optB88-vdW": [2.9, 4.5, 5.6], "RPBE": [-0.7, 1.5, 3.1], "range": [4.3, 3.6, 3.0], "range_without_RPBE": [0.9, 0.8, 0.6]}}, "backward": {"rev-vdW-DF2_zero_point_change_to_the_top_eV": 0.01, "rev-vdW-DF2_prefactor_over_the_top_at_300_°C_per_s": "2.5e+13", "log10_rate_constant_per_s": {"rev-vdW-DF2": [5.7, 7.1, 8.1], "r²SCAN+rVV10": [4.1, 5.8, 7.0], "optB88-vdW": [6.8, 8.0, 8.9], "RPBE": [7.6, 8.7, 9.4], "range": [3.5, 2.9, 2.4], "range_without_RPBE": [2.7, 2.2, 1.9]}}}, "in_rev-vdW-DF2": {"apart": {"Al(C2H5)*": "Al to 2 Al and 2 Ru", "Al*": "Al to 2 Al and 2 Ru", "C2H5*": "C to 1 Al and 2 Ru; H to 1 Ru (×2); C to 1 Ru"}, "along_the_path": {"before": {"eV_against_the_top_on_the_structures_mesh": -0.83, "parting_Al1–C2_Å": 1.98, "bonded": "Al to 2 Al and 2 Ru"}, "top": {"eV_against_the_top_on_the_structures_mesh": 0.0, "parting_Al1–C2_Å": 2.47, "bonded": "Al to 2 Al and 2 Ru; C to 1 Ru"}, "after": {"eV_against_the_top_on_the_structures_mesh": -0.35, "parting_Al1–C2_Å": 3.29, "bonded": "Al to 2 Al and 2 Ru; C to 2 Ru; H to 1 Ru"}}, "at_the_top": {"bonds_to_the_slab_Å": {"Al1–Ru(s)": [2.38, 2.41], "Al1–Al(s)": [2.83, 2.86], "C2–Ru(s)": [2.29]}, "own_bonds_Å": {"Al1–C2": 2.47, "C2–H3": 1.11, "C2–H4": 1.12, "C2–C5": 1.54, "C5–H6": 1.1, "C5–H7": 1.1, "C5–H8": 1.11}, "bader_charge_e": 0.7, "bader_charges_e": {"Al1": 1.12, "C2": -0.34, "H3": -0.02, "H4": -0.02, "C5": 0.01, "H6": 0.0, "H7": -0.01, "H8": -0.05}, "work_function_eV": {"clean": 4.91, "with_it": 4.38}, "d_band_centre_of_the_bonded_atoms_when_clean_eV": -0.83, "largest_move_of_a_slab_atom_Å": 0.2, "wavenumbers_cm-1": "174i 70 98 140 170 219 238 294 362 523 860 937 959 1131 1177 1358 1364 1409 1425 2623 2862 2873 2924 2963", "structure_Å": "Al1 0.00 0.00 1.87; C2 -1.29 -2.07 2.28; H3 -1.88 -1.35 2.89; H4 -2.06 -2.87 2.09; C5 -0.19 -2.69 3.15; H6 -0.60 -3.09 4.10; H7 0.31 -3.52 2.63; H8 0.62 -1.98 3.42; Al(s) -1.73 1.15 -0.04; Al(s) 1.71 -1.27 -0.04; Ru(s) 0.89 1.21 0.03; Ru(s) -0.93 -1.39 0.13"}}, "run_times": ["a search for a fragment's poses with the learned potential PET-MAD (72 atoms): 262 s on 16 vCPUs (AMD EPYC).", "a search for a step's saddles with the learned potential PET-MAD (72 atoms): 1,191 s on 16 vCPUs (Intel Xeon).", "rev-vdW-DF2 search for a saddle and its ends in our DFT code, with the learned potential PET-MAD choosing the steps (72 atoms): 1,490 s on 16 vCPUs (Intel Xeon).", "rev-vdW-DF2 relaxation of a slab in our DFT code (64 atoms): 22 s on 16 vCPUs (AMD EPYC).", "rev-vdW-DF2 single point on a slab in our DFT code, with a search for lower electronic states, 3 runs (64 to 72 atoms): 15 to 615 s each on 16 vCPUs (AMD EPYC, Intel Xeon).", "r²SCAN+rVV10 single point on a slab in our DFT code, with a search for lower electronic states, 2 runs (64 to 72 atoms): 192 to 202 s each on 16 vCPUs (Intel Xeon).", "optB88-vdW single point on a slab in our DFT code, with a search for lower electronic states, 2 runs (64 to 72 atoms): 29 to 35 s each on 16 vCPUs (AMD EPYC).", "RPBE single point on a slab in our DFT code, with a search for lower electronic states, 2 runs (64 to 72 atoms): 24 to 61 s each on 16 vCPUs (AMD EPYC, Intel Xeon).", "searches for saddles and their ends with a learned potential, and not DFT (72 atoms): 27 s on one shared H100.", "rev-vdW-DF2 force constants of an adsorbate by finite differences in our DFT code, 2 runs (72 atoms): 343 to 557 s each on 16 vCPUs (Intel Xeon)."]}